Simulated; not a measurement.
{"film": "amorphous In–Ga–Zn oxide (In:Ga:Zn = 10:1:1)", "defect": "one added H", "method": "Plane-wave PAW DFT in VASP 6.6.1, with the potentials In_d, Ga_d_GW, Zn, O and H, at 450 eV, in a periodic amorphous cell of about 72 metal atoms, made self-consistent at the one k-point (¼, ¼, ¼). Each run begins with a rough one in PBEsol, which in a charged cell gives a BRMIX warning, as it starts from neutral atoms. Every run is a single point at a structure that r²SCAN relaxed in our DFT code, in a cell that a learned potential had quenched. A defect's structure is a minimum from a search about one site. It needn't be the lowest there, nor its charge the stable one. The cell has one defect for about 100 O, and a uniform background cancels any charge. Its O are matched to the perfect film's by the least movement, which also names any vacant site, and a distance from the defect is from the nearest of that site and its H. r²SCAN and LAK are meta-GGAs, and HSE06 is a screened hybrid. A shift is a core electron's binding energy, as XPS sees it, less its element's mean in the perfect cell. An initial-state shift has no hole, and is that of the depth of r²SCAN's 1s level, for the metals too. A shift with the hole comes from the cost in total energy of taking an electron from one atom's O 1s, In 3d, Ga 2p or Zn 2p shell and out of the cell, while the valence electrons relax, without spin, and the atoms and the other core electrons are held. That cost less the 1s level's depth is set against its mean over eight O, or two atoms of that metal, drawn at random from the perfect cell, and the difference is added to the initial-state shift. A defect's cell is aligned with the perfect one on the levels of the half of the atoms that lie furthest from the defect. The atoms described are any hydroxyl's O, the nearest metal to any H on metal and, where electrons are trapped, the nearby metal or pair of metals whose spheres gain most s electrons in r²SCAN. Beside an H, those must also match the metals that hold the electrons in our DFT code. If that leaves no O or no metal, the most changed one is added, which is that within 4 Å whose 1s level the defect moves most, up or down. In, Ga and Zn count as bonded to O within 2.65, 2.35 and 2.5 Å, and to H within 2.45, 2.2 and 2.25, and H to O within 1.3.", "film's_making": "The film is modelled by 7 cubic, periodic and stoichiometric cells of 177 atoms, with no surface and no hydrogen of their own. A learned potential cooled each from a melt, at 30 K/ps from 1,900 to 700 K, at no pressure. Most compositions were cooled more slowly, but those like this one then tend to crystallise. 1 more of this film's cells was dropped for beginning to crystallise. r²SCAN relaxed the cells to zero pressure, though a cube keeps a shear stress of about 1 GPa, and aged them: it put a vacancy (neutral, and +2) or a proton at each O, or a hydride beside each metal atom, relaxed, undid that and relaxed again, and kept any form that was over 0.04 eV lower with no O–O or metal–metal bond. A wider search can still find lower ones. A sputtered or ALD film isn't made so, and its structure may differ.", "known_errors": "An initial-state shift can have the wrong sign beside a defect: in our first 450 or so defects, r²SCAN's hole added 0.4 to 1.0 eV at a hydroxyl, and took 0.3 to 1.0 eV from a metal with trapped electrons, 0.2 ± 0.1 from a hydride's metal and 0.1 ± 0.2 from an O beside a vacancy. Beside a charged defect that was alone, with no free carriers, the shifts would be roughly 0.2 eV higher for each positive charge and lower for each negative one, which can be 100% of them, and that isn't added. The few drawn atoms leave the zero of the shifts with a hole unsure by about 0.04 eV, or 8% of a shift of 0.5 eV. In five defects' cells, a cutoff of 600 eV or four k-points moved r²SCAN's shifts by at most 0.01 eV, or 2% of their mean size. Between gases, such shifts were within about 5% of those of PySCF with all electrons, though each metal had only two or three gases. No larger cell was tried, and no second code has repeated a film.", "lab_check": "Against hydroxyls' measured O 1s shifts in eight crystalline hydroxides and oxyhydroxides, r²SCAN's were 14% (0.16 eV) off on average, mostly too small, which passes our bar of 25%. LAK's and HSE06's were 12% off. In amorphous InGaZnO₄, ZnGa₂O₄ and ZnAl₂O₄, seven separations of O 1s from a metal's line, less the same in that metal's own oxide, were 92% (0.23 eV) off in r²SCAN, which misses that bar, though the sources themselves scatter by 0.1 to 0.3 eV. The shifts of metal–metal bonds in GaSe and InSe had the right sign and were 33% too small, but are too few for a test. No shift at a vacancy or a hydride was checked.", "series": "XPS shifts: added H atoms in amorphous In–Ga–Zn oxide (In:Ga:Zn = 10:1:1)", "cell": {"name": "cell 2, site 75", "atoms_with_no_defect": "In60 Ga6 Zn6 O105", "side_Å": 13.31, "film's_density_g/cm³": 6.57}, "charge": "−1", "hydrogen_is": "a hydroxyl", "atoms_within_4_Å_of_the_defect_or_described_below,_by_their_numbers_in_this_cell,_xyz_in_Å": "H 177: 0.00 0.00 0.00; O 102: -0.54 0.31 -0.75; O 111: -0.81 -1.75 1.26; O 91: 0.88 0.60 2.24; O 130: 2.42 0.49 -0.51; In 7: 0.88 0.50 -2.36; Ga 63: 2.30 -0.13 1.32; In 14: -2.16 -1.53 -0.34; In 22: -1.88 1.97 0.02; In 5: -1.24 -0.21 2.55; O 155: -2.75 0.23 0.85; O 75: 2.28 -1.89 0.78; O 105: -0.64 -2.73 -1.30; In 56: 0.60 -3.13 0.58; O 151: 1.78 -1.48 -2.48; O 117: -0.50 3.47 -0.11; O 101: 1.44 2.51 -2.27; O 140: -2.78 1.82 -1.79; In 52: 3.41 -1.39 -0.98; O 127: -0.46 0.19 -3.92; O 164: -1.51 1.77 3.21; In 48: 4.57 0.16 2.97", "about_this_form": ["In r²SCAN this form's highest filled level lies over the conduction edge or within 0.3 eV of it, so in a larger cell the band may take its electrons.", "Its H is bonded as at charge +1, and metals nearby trap the two further electrons. Except in Ga-rich films with no In, such forms nearly always lie over their site's form at +1 in HSE06, even with the Fermi level at the conduction edge."], "atoms": [{"line": "O 1s of atom 102", "is": "a hydroxyl's O", "neighbours_(and_how_many_O_each_metal_has)": "In at 2.15 Å (6 O), In at 2.27 Å (5 O), In at 2.48 Å (6 O); H at 0.969 Å", "from_the_defect_Å": 0.97, "in_the_perfect_film": "Ga at 1.92 Å (5 O), In at 2.12 Å (5 O), In at 2.22 Å (5 O), In at 2.43 Å (6 O)", "moved_from_there_Å": 0.16, "initial-state_shift_in_r²SCAN_eV": 0.91, "of_which_the_change_from_the_perfect_film_eV": 0.75, "shift_with_the_hole_eV": {"r²SCAN": 1.72, "LAK": 1.87, "HSE06": 1.71}}, {"line": "Ga 2p of atom 63", "is": "a metal with a share of the trapped electrons", "neighbours": "O at 1.84, 1.85 and 1.94 Å; nearest metal In at 2.81 Å", "from_the_defect_Å": 2.66, "in_the_perfect_film": "O at 1.83, 1.88, 1.92, 2.00 and 2.11 Å; nearest metal In at 3.01 Å", "moved_from_there_Å": 1.55, "s_electrons_gained_in_r²SCAN": 0.13, "initial-state_shift_in_r²SCAN_eV": 0.32, "of_which_the_change_from_the_perfect_film_eV": 0.45, "shift_with_the_hole_eV": {"r²SCAN": -0.61, "LAK": -0.73, "HSE06": -0.74}}, {"line": "In 3d of atom 48", "is": "a metal with a share of the trapped electrons", "neighbours": "O at 2.12, 2.16, 2.16 and 2.16 Å; nearest metal Ga at 2.81 Å", "from_the_defect_Å": 5.45, "in_the_perfect_film": "O at 2.00, 2.13, 2.13, 2.15 and 2.27 Å; nearest metal Ga at 2.99 Å", "moved_from_there_Å": 0.34, "s_electrons_gained_in_r²SCAN": 0.06, "initial-state_shift_in_r²SCAN_eV": 0.42, "of_which_the_change_from_the_perfect_film_eV": 0.21, "shift_with_the_hole_eV": {"r²SCAN": -0.25, "LAK": -0.33, "HSE06": -0.37}}], "other_atoms_within_4_Å": {"columns": "the atom (and its neighbours), its distance from the defect in Å, its initial-state shift in r²SCAN, and the change in that from the perfect film, in eV", "rows": ["O 111 (In3, was In3Ga) 2.30 -0.65 -0.38", "O 91 (In2GaZn) 2.48 0.14 0.20", "O 130 (In3Ga) 2.52 0.48 0.32", "In 7 (6 O, was 5 O) 2.56 0.35 0.22", "In 14 (6 O) 2.66 0.14 -0.10", "In 22 (5 O) 2.72 -0.10 0.08", "In 5 (6 O) 2.84 -0.39 -0.03", "O 155 (In4) 2.89 0.41 -0.06", "O 75 (In2Ga) 3.06 0.12 0.27", "O 105 (In3Zn) 3.09 -0.17 -0.07", "In 56 (6 O) 3.24 -0.32 0.03", "O 151 (In4) 3.39 0.51 0.20", "O 117 (In3) 3.51 -0.13 0.14", "O 101 (In4) 3.68 0.15 0.06", "O 140 (In3) 3.77 -0.56 0.03", "In 52 (6 O) 3.81 0.03 0.04", "O 127 (In3) 3.95 -0.27 0.10", "O 164 (In3) 3.96 -0.34 0.03"]}, "initial-state_shifts_in_r²SCAN_of_the_cell's_104_O_other_than_a_hydroxyl's": {"mean_change_from_the_perfect_film_of_the_12_within_4_Å_eV": 0.07, "greatest_eV": {"here": 1.04, "at_the_same_sites_in_the_perfect_film": 1.03}, "number_over_+0.8_eV": {"here": 1, "at_the_same_sites_in_the_perfect_film": 2}}, "rough_addition_to_the_shifts_beside_the_defect_if_it_were_alone,_with_no_background_or_free_carriers,_as_a_point_charge_in_the_film's_calculated_static_permittivity_eV": -0.18, "mean_seconds_for_one_hole_on_16_vCPUs,_with_the_last_two_starting_from_r²SCAN's_orbitals": {"the start in PBEsol": 272, "r²SCAN": 395, "LAK": 570, "HSE06": 2463}, "run_times": ["r²SCAN ground state, with core levels and field gradients, in VASP, 2 runs (177 to 178 atoms): 630 to 745 s each on 16 vCPUs (AMD EPYC, Intel Xeon).", "single points with a core hole in r²SCAN, then LAK, then HSE06, in VASP, 3 runs (178 atoms): 3,436 to 4,014 s each on 16 vCPUs (Intel Xeon).", "LAK ground state, with core levels and field gradients, in VASP (178 atoms): 637 s on 16 vCPUs (Intel Xeon).", "HSE06 ground state, with core levels and field gradients, in VASP (178 atoms): 3,142 s on 16 vCPUs (AMD EPYC)."]}